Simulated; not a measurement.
{"fragment": "HF", "formula": "HF", "face": "RhAl(110)", "about": "Part of a network of reactions for the thermal atomic layer deposition of RhAl on itself. The slab was cut from the crystal at rev-vdW-DF2's lattice (a = 2.990 Å), and is 6.4 Å thick, with its lowest 50% of atoms held and Al and Rh outermost. In rev-vdW-DF2 it had the lowest surface energy of 8 endings of 5 low-index faces that aren't polar, each in its smallest cell, at chemical potentials midway between those of the film's equilibria with its two neighbouring solids. In rev-vdW-DF2's tests of this slab with Cl, CO and an adatom, a finer k-mesh than the energies' moved an energy of adsorption by up to 0.04 eV (2.3%), a wider cell (where the site was the same) by 0.009 eV (0.5%), and more held layers by 0.06 eV (3.7%), where the percentages are of those energies' mean size.", "method": "Plane-wave PAW DFT. rev-vdW-DF2 made the structures and vibrations, from starts that learned potentials proposed, and r²SCAN+rVV10, optB88-vdW and RPBE are single points on those structures. optB88-vdW is close kin to rev-vdW-DF2, so their agreement shows little, and RPBE has no dispersion, so it binds large fragments too weakly. A star marks what is adsorbed. Each fragment is alone in its cell on a clean face, where a film that grows is crowded and rough. Energies are electronic, with no zero-point energy unless they say so. The slab is Al32Rh32, with its lowest 32 atoms held, in a cell of 1.01 nm² by 22.5 Å, with a dipole correction. Its k-mesh is 2×2 shifted for structures and 3×3 for energies, which are extrapolated from a Gaussian smearing of 0.2 eV. Each energy had a search for lower electronic states. rev-vdW-DF2's also tested for a magnet, and the other methods have spin only where it found one. Free molecules and solids were relaxed in rev-vdW-DF2 too, in cells and meshes of their own, and each method has one cutoff for them and the slab. Atoms count as bonded within 1.22 times the sum of their covalent radii plus 0.1 Å, and hollows of different stacking aren't told apart. Wavenumbers are with the slab held still, so by the reduced mass the stretch of a bond to one of its atoms is too low, by up to about half where that atom is much the lighter.", "search": "The learned potential PET-MAD relaxed 32 starts, which were made by docking it at random sites. It then tried 16 changes to the lowest. Another learned potential relaxed 48 more starts. DFT relaxed 5 of the proposed structures.", "known_errors": ["Against 9 binding energies of H, O and small molecules on Ru, Rh and Ir, derived from measurements, the mean absolute error was 0.33 eV (29% of the mean size) in rev-vdW-DF2, 0.49 (43%) in r²SCAN+rVV10, 0.33 (29%) in optB88-vdW and 0.29 (25%) in RPBE. In rev-vdW-DF2, all of them were too strong. RPBE's error is mostly that of NH₃ and two alkanes, which it binds too weakly or not at all. In rev-vdW-DF2, 7 differences between them of over 0.2 eV (0.61 on average) were 25% off, and 100% had the right sign. So rev-vdW-DF2 missed our pass mark (0.2 eV and 25%, with differences under 50% off and 85% right in sign). Trends between faces are barely tested. No measured case had a halogen, a precursor or a large ligand, or was on Mo or a compound.", "A random 75 early fragments were searched again, about three times as hard and from another seed. In rev-vdW-DF2 that found a state over 0.1 eV lower (3% of a mean formation energy) in 6 of them, by at most 0.8 eV. The larger ones among them had had about 50 to 65 starts on PET-MAD, where later ones have 112."], "first_starts_that_became_something_else_on_PET-MAD": {"F* + H*": 2}, "adsorption_energy_eV": {"reaction": "HF(g) → HF*", "rev-vdW-DF2": -0.24, "r²SCAN+rVV10": -0.26, "optB88-vdW": -0.26, "RPBE": -0.1, "range": "0.16 eV, 74% of their mean size (0.02 eV without RPBE)", "signs": "agree"}, "desorption": {"about": "Whole, by detailed balance with an ideal gas, assuming that every collision sticks with no barrier, on 15 sites a nm². It may react sooner. The adsorbate's atoms vibrate harmonically on a rigid slab, with imaginary modes and those under 50 cm⁻¹ raised to that, which understates the entropy of what is loosely bound.", "°C": [200, 300, 400], "rev-vdW-DF2_zero_point_change_on_adsorbing_eV": 0.02, "free_energy_of_adsorption_at_10_Pa_eV": {"rev-vdW-DF2": [0.67, 0.85, 1.03], "r²SCAN+rVV10": [0.64, 0.82, 1.0], "optB88-vdW": [0.65, 0.83, 1.01], "RPBE": [0.81, 0.99, 1.17]}, "log10_rate_constant_per_s": {"rev-vdW-DF2": [11.4, 11.7, 11.9], "r²SCAN+rVV10": [11.1, 11.5, 11.7], "optB88-vdW": [11.2, 11.5, 11.8], "RPBE": [12.9, 12.9, 13.0], "range": [1.8, 1.4, 1.3], "range_without_RPBE": [0.3, 0.2, 0.2]}}, "in_rev-vdW-DF2": {"bonded": "no bond to the slab", "bonds_to_the_slab_Å": "none, and the nearest contact is 2.67 Å", "own_bonds_Å": {"F1–H2": 0.95}, "bader_charge_e": -0.11, "bader_charges_e": {"F1": -0.73, "H2": 0.62}, "work_function_eV": {"clean": 5.05, "with_it": 5.67}, "largest_move_of_a_slab_atom_Å": 0.01, "wavenumbers_cm-1": "23 34 91 210 381 3462", "poses_and_their_eV_above_it_on_the_structures_mesh": [["no bond to the slab", 0.0], ["F to 1 Al", 0.0]], "structure_Å": "F1 0.00 0.00 2.99; H2 0.00 0.00 2.04"}, "run_times": ["a search for a fragment's poses with the learned potential PET-MAD (66 atoms): 74 s on 16 vCPUs (AMD EPYC).", "relaxations with a learned potential, and not DFT (66 atoms): 8 s on one shared H100.", "rev-vdW-DF2 relaxation of a slab, 6 runs (64 to 66 atoms): 21 to 246 s each on 16 vCPUs (AMD EPYC, Intel Xeon).", "rev-vdW-DF2 single point on a slab, with a search for lower electronic states, 4 runs (64 to 66 atoms): 12 to 345 s each on 16 vCPUs (AMD EPYC, Intel Xeon).", "r²SCAN+rVV10 single point on a slab, with a search for lower electronic states, 2 runs (64 to 66 atoms): 55 to 139 s each on 16 vCPUs (AMD EPYC, Intel Xeon).", "optB88-vdW single point on a slab, with a search for lower electronic states, 2 runs (64 to 66 atoms): 19 to 41 s each on 16 vCPUs (AMD EPYC, Intel Xeon).", "RPBE single point on a slab, with a search for lower electronic states, 2 runs (64 to 66 atoms): 16 to 35 s each on 16 vCPUs (AMD EPYC, Intel Xeon).", "rev-vdW-DF2 force constants of an adsorbate by finite differences in the DFT code (66 atoms): 284 s on 16 vCPUs (Intel Xeon)."]}